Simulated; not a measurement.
{"what": "Modifying a surface, as before an etch: added HCl, on Si(110), with one H on each top Si atom", "coverage": "4 HCl molecules in the cell, which is 3.2 per nm², or 2/3 for each (1×1) cell of the unreconstructed face", "series": "The coverage changes, through 1, 2, 3, 4 and 6 in the cell.", "method": "Plane-wave PAW DFT in our DFT code, with a smooth cutoff centred on 570 eV, a Γ-centred 3×3 mesh, a dipole correction, and Gaussian smearing of 0.02 eV, extrapolated to zero. Slabs and gases were relaxed in r²SCAN+rVV10. RPBE, rev-vdW-DF2 and HSE06 are single points on the r²SCAN+rVV10 structures and lattice, and of those only rev-vdW-DF2 has dispersion. The cell keeps the untreated lattice, so a modified layer can be strained. Energies have no zero-point, thermal or spin–orbit terms, and none is a barrier. Each slab's energy had a search for lower electronic states, spin-polarised ones included (a lighter one in HSE06). Each gas is the lowest of a few shapes, in each functional's own lowest spin, which needn't be the measured ground state.", "starting_surface": "H₂₄Si₆₀, over 125.4 Å². The slab was cut from the bulk crystal, with 5 atomic layers and an H-capped back. The lowest layer and its H are held.", "search": "Basin hopping with short anneals, on the learned potentials PET-MAD-XS and PET-MAD-S (1.6), which have no spin, tried 7,637 structures, with the added atoms on the surface, in its bonds and beneath it. From the lowest, 400 more were tried on another learned potential. The lowest structures on like materials, at a neighbouring coverage (after a further search) and with other added elements were also tried here, first on a learned potential. The structure shown was missed by this coverage's own search, and found by a further search from a neighbouring coverage's lowest. The surface's own atoms could move, but none was added or lost. A structure didn't count if a molecule had come off (but for a hydride that hydrogen bonds hold), if two like added atoms had bonded, if one lay among the held atoms, or if it stood over 6 Å above the starting top. DFT calculated 24 of them and relaxed 21, with PET-MAD-S choosing the optimiser's steps. The lowest in this cell needn't be the real surface's form, nor one that it can reach.", "known_errors": "This kind's check against measurements passed for structures, and missed for energies and levels. In r²SCAN+rVV10, 25 bond lengths of adatoms on metals, Si and Ge were off by a mean 1.3% (0.03 Å), and the commonest site was right in all 30 layers, though for I on Ni(100) the lowest structure was a rebuilt one, and not the measured overlayer. It overbound H, O, Cl and I on metals by a mean 12% of the bond to the free atom (0.41 eV in 14 cases, against a mark of 8%), and by 28% in the four with a halogen. On those 14, rev-vdW-DF2 erred by 12% and RPBE by 5%. They take the lowest calculated coverage, which can be below the measured one. In r²SCAN+rVV10, eight changes of a work function, ionisation energy or electron affinity were off by a mean 38% (0.51 eV, against a mark of 25%), and 11 of 12 measured signs were right. The largest error was 87% (2.6 eV), for O on diamond, where the search found a rebuilt layer that the real surface needn't have. No binding energy was checked on a semiconductor. Against nine measured enthalpies of reactions among main-group gases, the bare electronic energies were off by a mean 2% (0.16 eV) in r²SCAN+rVV10, 8% in RPBE, 5% in rev-vdW-DF2 and 2% in HSE06. Against four of tungsten's fluorides, which also lack spin–orbit coupling, r²SCAN+rVV10 overbound by a mean 7% (0.9 eV). Removal energies haven't been checked against measurements, and aren't etch rates. They can jump by several eV between coverages, with how well the hole heals. Of about 1,600 whose remaining atoms another calculation also reached, a fifth were over 10% lower with the rest in its lowest known form. RPBE's removal energies can be far below the others'. In one test each on Si, TiN and HfO₂, relaxing the slabs in RPBE at its own volume raised them by 1, 5 and 19% (up to 0.65 eV), which closed under a fifth of that difference. A second search, twice as hard and from another seed, ended over 0.05 eV a cell above or below the first in 3 of 78 plain overlayers, and in 33 of 76 rebuilt layers. Those 33 differed by a median 3% of the mean reaction energy (0.04 eV), and four by over 10%. On the same structures and one k-point, VASP differed from our DFT code by a mean 0.7% in both 173 reaction energies (0.01 eV) and 100 removal energies (0.03 eV). Lower structures can still have been missed. A rebuilt layer's shift of levels depends on the structure that its search ended in, which all the methods share. In 76 such layers a second search moved it by a mean 22% (0.24 eV) in r²SCAN+rVV10, and by up to 2 eV, with a change of sign. It moved 78 plain overlayers' shifts by a mean 4%, and seven of those by 0.05 to 0.5 eV.", "lowest_structure_in_r²SCAN+rVV10": "Back bonds broken in the cell: 5. Added atoms that lie beneath a neighbour: 0. Atoms other than H, N, O, S and halogens that lie over 1.2 Å from the starting places that they best match: 3 Si (up to 5.0 Å; 3 lifted by over 1.5 Å, and at most 3.6). Still whole: 0 of the 4 HCl. New bonds among the surface's own atoms: 1 Si–Si.", "reaction_energies_eV (negative is downhill)": [{"reaction": "HCl(g) → HCl(surface, split or whole)", "mean_from_the_starting_surface": {"r²SCAN+rVV10": -0.69, "RPBE": -0.4, "rev-vdW-DF2": -0.64, "HSE06": -0.53}, "methods_on_its_sign": "they agree", "mean_from_3_to_4_in_the_cell": {"r²SCAN+rVV10": -0.7, "RPBE": -0.4, "rev-vdW-DF2": -0.61, "HSE06": -0.55}}], "taking_off_an_atom": {"about": "The energy to take one atom of the surface into the gas, alone or with ligands from within 5 Å. PET-MAD-S ranked up to 12 unlike atoms that have enough within that reach, mostly with only their own and the nearest others, and DFT relaxed what the easiest of those left behind. That had no further search, so each value is an upper bound on its reaction's energy in this cell. A lone atom was taken from a modified site. Bonds and moves are net changes, since a like atom can drop into the hole. Only these products were tried.", "from_this_surface": [{"leaves_as": "SiHCl₂(g)", "its_unpaired_electrons_in_r²SCAN+rVV10": 1, "energy_eV": {"r²SCAN+rVV10": 3.06, "RPBE": 2.52, "rev-vdW-DF2": 3.08, "HSE06": 2.88}, "methods_on_the_sign": "they agree", "bonds_cut": {"Si–Si": 1}, "its_ligands": "It had 3 of its 3 ligands already.", "atoms_tried": 5, "largest_move_of_the_rest_Å": 0.3}, {"leaves_as": "SiCl₂(g)", "its_unpaired_electrons_in_r²SCAN+rVV10": 0, "energy_eV": {"r²SCAN+rVV10": 1.9, "RPBE": 1.16, "rev-vdW-DF2": 1.59, "HSE06": 1.55}, "methods_on_the_sign": "they agree", "bonds_cut": {"Si–Si": 1, "Si–H": 1}, "net_bonds_gained_by_the_rest": {"Si–H": 1}, "its_ligands": "It had 2 of its 2 ligands already.", "atoms_tried": 5, "largest_move_of_the_rest_Å": 2.38}, {"leaves_as": "SiCl₄(g)", "its_unpaired_electrons_in_r²SCAN+rVV10": 0, "energy_eV": {"r²SCAN+rVV10": 0.3, "RPBE": -0.11, "rev-vdW-DF2": 0.38, "HSE06": -0.03}, "methods_on_the_sign": "they disagree, though the two with dispersion agree", "bonds_cut": {"Si–Si": 1, "Si–H": 1, "Si–Cl": 2}, "net_bonds_gained_by_the_rest": {"Si–Si": 1, "Si–H": 1}, "its_ligands": "It had 2 of its 4 ligands, and took 2 from other atoms.", "atoms_tried": 2, "largest_move_of_the_rest_Å": 2.12, "with_the_rest_in_its_lowest_known_form": {"about": "Another calculation reached a lower structure of the remaining atoms, by taking SiH₂ off the surface with added H (6 in the cell). Getting there from this one may take several hops, which weren't calculated.", "energy_eV": {"r²SCAN+rVV10": -0.14, "RPBE": -0.69, "rev-vdW-DF2": -0.07, "HSE06": -0.51}}}], "from_the_starting_surface": [{"leaves_as": "SiH(g)", "its_unpaired_electrons_in_r²SCAN+rVV10": 1, "energy_eV": {"r²SCAN+rVV10": 6.34, "RPBE": 5.36, "rev-vdW-DF2": 5.85, "HSE06": 6.21}, "methods_on_the_sign": "they agree", "bonds_cut": {"Si–Si": 3}, "net_bonds_gained_by_the_rest": {"Si–Si": 2}, "its_ligands": "It had 1 of its 1 ligand already.", "atoms_tried": 2, "largest_move_of_the_rest_Å": 1.29, "doubts": ["Some of these results are doubtful; see the notes after them."], "notes_on_the_results": {"doubts": ["It has little or no gap in r²SCAN+rVV10, and the mesh was chosen for a slab with one."]}}]}, "the_modified_layer": {"about": "All in r²SCAN+rVV10, as means over each group. For the surface's own atoms, two numbers are the values before and after the modification. Bonds are judged by distance. A back bond joins two of the starting surface's atoms, other than H and terminal groups, and counts as broken once it's 25% longer or another atom has gone into it. ICOHP (more negative for a stronger covalent bond, and not a bond energy) and the bond order ICOBI come from our DFT code's own, still provisional projection, and compare only between bonds of the same elements. Bader's charges are left out where their basins are in doubt. Löwdin's depend on the projection, and show only trends.", "added_atoms": [{"atoms": "4 Cl, bonded to 1 Si", "height_over_those_Å": 0.95, "Bader_charge_e": -0.77, "Löwdin_charge_e": -0.23, "Cl–Si": {"length_Å": 2.054, "ICOHP_eV": -7.22, "ICOBI": 0.9}}, {"atoms": "4 H, bonded to 1 Si", "height_over_those_Å": 1.0, "Bader_charge_e": -0.67, "Löwdin_charge_e": -0.07, "H–Si": {"length_Å": 1.491, "ICOHP_eV": -6.08, "ICOBI": 0.92}}], "lowest_and_highest_added_atom_over_the_starting_top_Å": [-1.95, 4.12], "mean_distance_to_the_nearest_like_added_atom_Å": {"Cl": 3.34, "H": 2.53}, "the_surface's_atoms": [{"atoms": "2 lifted Si, bonded to 2 Cl of the added atoms", "rise_Å": 2.73, "Bader_charge_e": [0.67, null], "change_of_Löwdin_charge_e": 0.66, "back_bonds_an_atom": {"before": 3.0, "kept": 0.5, "broken": 2.5, "new": {"Si": 0.5}}, "kept_back_bonds": {"to": "Si", "length_Å": [2.344, 2.344], "ICOHP_eV": [-5.58, -5.51], "ICOBI": [0.953, 0.898]}}, {"atoms": "4 Si, bonded to 1 H of the added atoms", "rise_Å": 0.0, "Bader_charge_e": [0.16, 0.84], "change_of_Löwdin_charge_e": 0.12, "back_bonds_an_atom": {"before": 3.8, "kept": 2.8, "broken": 1.0}, "kept_back_bonds": {"to": "Si", "length_Å": [2.352, 2.346], "ICOHP_eV": [-5.53, -5.57], "ICOBI": [0.93, 0.942]}}], "broken_back_bonds_in_the_cell": 5}, "levels_eV": {"about": "The edges are the highest filled and lowest empty levels on the mesh, from the vacuum over the top face. The whole slab's are often states of its untreated back, so the upper half's take only levels with a third or more of their weight above about the starting slab's middle, and can jump by 1 eV or more as a level crosses that share. They are a thin slab's, which may be surface states, and aren't the bulk's ionisation energy or electron affinity.", "edges": {"r²SCAN+rVV10": {"before": {"whole_slab": [-4.82, -3.59], "upper_half": [-4.82, -3.59]}, "after": {"whole_slab": [-5.41, -4.1], "upper_half": [-5.41, -4.1]}}, "HSE06": {"before": {"whole_slab": [-5.05, -3.4], "upper_half": [-5.05, -3.4]}, "after": {"whole_slab": [-5.68, -3.96], "upper_half": [-5.68, -3.96]}}}, "rise_of_the_vacuum_level_over_the_held_atoms'_potential": {"r²SCAN+rVV10": 0.56, "RPBE": 0.55, "rev-vdW-DF2": 0.55, "HSE06": 0.6}}, "other_structures": {"others_that_r²SCAN+rVV10_relaxed_to_within_0.01_to_0.2_eV_a_cell": 4, "some_with_other_sites_or_bonds (which needn't be the next lowest)": [{"r²SCAN+rVV10_energy_above_this_one_eV_a_cell": 0.2, "added_atoms": "4 Cl bonded to 1 Si; 4 H bonded to 1 Si. Broken bonds of the surface's own: 4."}]}, "structure": {"about": "Relaxed in r²SCAN+rVV10, in Cartesian Å, and without its 48 deepest atoms.", "cell": [[11.531, 0.0, 0.0], [0.0, 10.872, 0.0], [0.0, 0.0, 30.0]], "added": ["Cl 9.00 10.27 16.21", "Cl 6.06 10.67 14.68", "Cl 0.28 8.75 14.14", "Cl 0.24 1.09 13.20", "H 2.54 10.50 11.35", "H 1.90 8.93 10.14", "H 0.00 0.51 10.14", "H 9.66 9.00 10.14"], "others": ["Si 8.09 0.12 14.53", "H 8.30 1.58 14.49", "Si 11.20 10.05 12.69", "H 8.52 8.52 12.60", "Si 8.87 9.96 12.57", "H 5.74 3.28 12.13", "H 7.68 6.30 12.11", "H 5.69 8.65 12.10", "H 9.58 3.21 12.10", "H 1.96 3.23 12.10", "H 4.22 1.18 12.08", "H 11.52 6.33 12.07", "H 3.85 6.34 12.07", "H 6.94 1.30 11.91", "H 0.39 9.67 11.46", "Si 7.45 0.19 11.04", "Si 3.87 0.19 11.01", "Si 5.65 9.54 10.91", "Si 9.60 4.09 10.89", "Si 11.53 5.43 10.89", "Si 7.68 5.44 10.89", "Si 1.93 4.10 10.89", "Si 5.76 4.11 10.89", "Si 3.84 5.45 10.87", "Si 7.72 1.34 8.99", "Si 5.78 2.71 8.99", "Si 7.67 6.82 8.99", "Si 5.75 8.18 8.98", "Si 3.84 1.37 8.98", "Si 9.61 2.73 8.98", "Si 1.93 2.74 8.97", "Si 11.52 6.76 8.95", "Si 3.85 6.79 8.95", "Si 0.01 1.39 8.93", "Si 9.62 8.13 8.92", "Si 1.91 8.10 8.91"]}, "run_times": ["r²SCAN+rVV10 relaxation of the starting surface in our DFT code, with other functionals' single points (84 atoms): 344 s on 16 vCPUs (AMD EPYC).", "r²SCAN+rVV10 relaxations of a gas in our DFT code, with other functionals' single points, 5 runs (2 to 5 atoms): 71 to 682 s each on 8 vCPUs (AMD EPYC).", "relaxations with the treatment undone, on the learned potential PET-MAD-S (1.6): 24 s on 16 vCPUs (AMD EPYC 9755).", "r²SCAN+rVV10 relaxations of the surfaces that products leave behind, in our DFT code, with other functionals' single points, 2 runs (82 to 88 atoms): 886 to 3,755 s each on 16 vCPUs (AMD EPYC, AMD EPYC 9755).", "HSE06 single points in our DFT code, from r²SCAN+rVV10's states (84 atoms): 1,144 s on 32 vCPUs (Intel Xeon).", "a look for atoms to remove, on the learned potential PET-MAD-S (1.6), 2 runs: 26 to 60 s each on 16 vCPUs (Intel Xeon).", "basin hopping on the learned potentials PET-MAD-XS and PET-MAD-S (1.6), 3 runs (92 atoms): 1,371 to 1,950 s each on 16 vCPUs (Intel Xeon).", "random changes to structures, with no calculation, 2 runs: 6 to 9 s each on 4 vCPUs (AMD EPYC).", "relaxations with a learned potential, and not DFT, 6 runs (92 atoms): 1 to 22 s each on one shared H100.", "r²SCAN+rVV10 relaxations of a coverage's candidates in our DFT code, with other functionals' single points, 2 runs (92 atoms): 1,091 to 2,764 s each on 16 vCPUs (AMD EPYC 9755, Intel Xeon 6975P-C).", "HSE06 single points in our DFT code, from r²SCAN+rVV10's states (92 atoms): 89 s on one H100."]}